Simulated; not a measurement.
{"formula": "Cu2ZnSnS4", "space_group": "I-42m", "property": "point defect", "of": {"defect": "Li on Zn's site"}, "method": {"name": "r²SCAN supercell at one k-point, searched from several starting structures in PBEsol, corrected for its size, and set against HSE06's band edges", "program": "VASP 6.6.1, with our DFT code for the band edges and the permittivity, and pydefect 0.10.1 for the correction", "known_error": "Twenty-four acceptors' levels were 0.26 eV from measured ones on average, and mostly too deep; formation energies were 0.5 eV off for Schottky and Frenkel pairs, nearly all in halides, and a like calculation of neutral oxygen vacancies was 0.8 eV off."}, "notes": ["Only the nearest neighbours are listed, so longer bonds may be left out.", "The remaining notes are on the crystal's structure and ground state.", "r²SCAN puts Cu's and Ag's filled d levels too high, so such a compound's gap is typically 0.6 to 1.1 eV too narrow, and can close."], "caution": "Some of these results are doubtful; see the notes after them.", "structure": {"cell": {"a": 5.404, "c": 10.855}, "sites": [["Cu", "4d", 0, 0.5, 0.25], ["Zn", "2a", 0, 0, 0], ["Sn", "2b", 0, 0, 0.5], ["S", "8i", 0.2424, 0.2424, 0.1328]], "relaxed_in": "r²SCAN", "starting_structure": "a calculated one from the Materials Project"}, "values": {"host_band_gap_eV": 1.16, "stable_charges": [0, -1], "further_charges_may_be_stable": true, "transition_levels": [{"charges": "0/-1", "above_valence_band_eV": null, "below_conduction_band_eV": null}], "formation_energy_with_fermi_level_at_valence_band_top_eV": {"0": null, "-1": 0.84}, "formation_energy_with_fermi_level_in_mid_gap_eV": 0.26, "growth_for_these_energies": {"favours_the_defect": "most", "chemical_potentials_from_elements_at_0_K_eV": {"Li": -1.91, "Zn": -1.13}, "in_equilibrium_with": ["the phases into which the crystal would decompose, in its place", "solid Cu₃SnS₄ from Alexandria", "solid Li₂ZnSnS₄ from the Materials Project"]}}, "ground_state": {"method": "r²SCAN", "program": "our DFT code", "energy_above_hull_meV_per_atom": 5, "magnetic_order": "none"}, "notes_on_the_results": {"notes": ["Charges from +1 to −1 were calculated, in a supercell of 48 atoms whose images lie 10.1 Å apart. There, at one mean-value k-point, away from Γ, VASP relaxed six defect structures with PBEsol, and then, with r²SCAN, the best at each charge that the defect held. A relaxation stops, often at its first step in the second functional, once it is predicted to gain under 4 meV more in the first or 8 meV in the second, and that gain is counted. One that runs out of steps may have up to 50 meV left. The size correction (after Kumagai and Oba) uses a static permittivity of 10.5 to 11.2 by axis, from our DFT code's perturbation theory with r²SCAN. That functional gives this crystal a direct gap of only 0.33 eV, so the permittivity is a rough one, from a coarse k-mesh that avoids the points of high symmetry.", "Aligned by the mean electrostatic potential, HSE06's valence-band top lies 0.68 eV below r²SCAN's, and its conduction-band bottom 0.12 eV above r²SCAN's, whose gap is 0.35 eV with the supercell's settings. These values leave out spin–orbit coupling, which hardly changes the ground state's gap. Unless it is said below, a deep level stays put while those edges move, so its depth changes by that edge's shift.", "The level (0/−1) isn't settled: at a charge of 0, the search for a trapped hole found only one that has at most a quarter of its orbital on any one atom, and whose depth this method can't give. It isn't known whether the defect can turn positive.", "At a charge of −1, it has 4 S at 2.40 Å, where Zn had 4 S at 2.35 Å.", "These energies put the crystal 5 meV per atom above its competing phases of other formulas, which is within the functional's error, so it is taken as level with them, which narrows the chemical potentials' range or fixes them.", "These further numbers aren't settled. By r²SCAN's own states, at +1, 0 and −1, (0/−1) lies 0.11 eV inside the valence band. A carrier in a wide orbital is counted from its band edge there, and moves with it from r²SCAN to HSE06. The energy of a hole in a wide orbital depends on the cell. At its one k-point, the perfect crystal's highest filled level lies 0.30 eV below the valence-band top. At a charge of 0 the search for a trapped hole found one that is bound by 0.03 eV, but only 17% of it lies on its leading atom. The distortion that traps the hole costs 0.24 eV, so that its light would peak at 0.89 eV.", "These numbers aren't settled, and are only for information. With the Fermi level at the valence-band top, the formation energy came out at 0.77 eV or less at a charge of 0. A bound isn't a run's energy, but that of the next charge with a weakly bound carrier added.", "With the Fermi level at the valence-band top, the formation energy is 1.41 eV at a charge of +1. By these runs that charge is never stable, and in a larger cell the defect may not keep it.", "With the Fermi level less than 0.32 eV below the conduction-band bottom its energy is below zero, so it would form until it had pushed the Fermi level back.", "Another form of this crystal is 3 meV per atom lower, so this one may be unstable to a distortion that this supercell can't hold."]}, "run_times": {"this_property": ["Our DFT code, HSE06 single point with band energies (8 atoms, 5×5×5 k-mesh, bands at 1 k-point): 46 s on 16 vCPUs (AMD EPYC).", "Our DFT code, r²SCAN single point with band energies (8 atoms, 147 k-points, bands at 4 k-points): 7 s on 4 vCPUs (AMD EPYC).", "Our DFT code, r²SCAN DFPT permittivity and Born charges with their ground state (8 atoms, 75 k-points): 5.6 min on 4 vCPUs (AMD EPYC).", "Our DFT code, r²SCAN DFPT Γ-point phonons with their ground state (8 atoms, 75 k-points): 5.6 min on 16 vCPUs (AMD EPYC).", "pydefect, finite-size charge corrections, 11 runs: 2 to 3 s each on 4 vCPUs (AMD EPYC), summing to 23 s.", "Its runs, timed or not, include those on the perfect crystal, and any on an element, but not those behind its hull of competing phases."]}}